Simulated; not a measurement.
{"formula": "Cu3GeSe3S", "space_group": "Cm", "property": "Bader charges", "method": {"name": "r²SCAN, with Bader's analysis of the density", "program": "our DFT code", "known_error": "In our tests on over 100 crystals, our DFT code's and VASP's mean charges of an element differed by 0.01 e in the median, and by about 0.3 e at most, in perchlorates, where our DFT code's match a calculation with all the electrons."}, "notes": ["A Bader charge is not an oxidation state: in a salt it's usually smaller, and in an alloy it also counts how the atoms share the space.", "Our own script averages the atoms' charges, and gives any maximum of the density on a bond between two like atoms of a non-metal or metalloid to those atoms.", "Electrons between the atoms, as in an electride, count as an atom's unless the density has a maximum there."], "structure": {"cell": {"a": 7.652, "b": 7.722, "c": 6.673, "beta": 124.76}, "sites": [["Cu", "2a", 0, 0, 0], ["Cu", "4b", 0.0227, 0.2633, 0.5231], ["Ge", "2a", 0.5202, 0, 0.0084], ["Se", "2a", 0.1374, 0, 0.7536], ["Se", "4b", 0.1433, 0.2472, 0.2643], ["S", "2a", 0.6397, 0, 0.763]], "relaxed_in": "r²SCAN", "starting_structure": "a calculated one from the Open Quantum Materials Database"}, "values": {"mean_charges_e": {"Cu": 0.49, "Ge": 1.03, "Se": -0.58, "S": -0.78}, "mean_basin_volumes_Å3": {"Cu": 14.3, "Ge": 15.8, "Se": 26.7, "S": 23.3}}, "ground_state": {"method": "r²SCAN", "program": "our DFT code", "energy_above_hull_meV_per_atom": 3, "magnetic_order": "none"}, "run_times": {"this_property": ["Our DFT code, r²SCAN single point with Bader charges (8 atoms, 600 k-points): 21 s on 16 vCPUs (AMD EPYC)."]}}